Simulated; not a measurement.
{"material": "amorphous Si₅₅Y₃₆Ca₉ oxide", "nominal_atomic_percent": {"Ca": 3.3, "O": 63.37, "Si": 20.15, "Y": 13.19}, "how_its_cells_were_made": "The learned potential PET-MAD-S 1.6 cooled 6 melts of about 99 atoms (starting temperature 3900 to 4200 K) at 86 to 93 K/ps, with its pressure corrected to DFT's, to 45% of their starting temperature, and then to 300 K in a few ps. VASP, in r²SCAN+rVV10 without spin, then relaxed each glass's atoms and volume at 0 K. Springs kept the hot anions from pairing. So fast a quench leaves more disorder than a real glass has, and the composition may really crystallise or unmix.", "cell": "Number 4 of 6. One cell's values scatter about the glass's.", "atoms_in_the_cell": {"Ca": 3, "O": 61, "Si": 20, "Y": 12}, "structure": {"method": "A learned potential's quench, last relaxed in r²SCAN+rVV10 by our DFT code.", "cubic_cell_side_angstrom": 11.058, "positions_angstrom": {"Ca": [[4.9, 7.62, 7.09], [3.48, 8.22, 1.56], [0.56, 1.95, 0.81]], "O": [[8.53, 5.18, 3.53], [2.56, 4.23, 9.52], [7.51, 1.03, 2.7], [1.25, 6.74, 4.78], [8.51, 3.85, 8.19], [7.22, 2.37, 0.25], [6.84, 6.64, 2.29], [0.91, 10.1, 7.49], [6.48, 9.23, 6.28], [8.86, 7.38, 5.22], [1.26, 7.7, 7.05], [5.05, 3.66, 5.46], [0.36, 10.7, 10.25], [8.07, 4.81, 0.87], [5.47, 0.29, 7.75], [9.46, 6.02, 9.18], [4.92, 0.44, 0.72], [3.72, 1.9, 10.05], [2.23, 0.79, 1.51], [7.11, 0.64, 5.62], [6.61, 7.36, 8.65], [1.28, 5.07, 7.12], [9.24, 2.85, 2.06], [6.27, 3.94, 2.62], [5.09, 7.63, 10.8], [2.69, 9.19, 5.1], [5.38, 4.95, 10.61], [3.46, 9.24, 8.04], [9.48, 4.94, 5.98], [2.51, 3.72, 0.96], [10.25, 0.53, 2.25], [9.49, 10.83, 6.55], [3.86, 10.25, 2.82], [6.98, 9.14, 2.0], [0.06, 9.09, 4.73], [3.99, 6.3, 8.73], [6.92, 5.75, 5.47], [7.56, 3.26, 5.85], [3.38, 6.24, 6.14], [2.91, 9.75, 10.96], [4.92, 8.35, 4.14], [0.6, 5.42, 10.78], [1.37, 8.36, 9.44], [6.33, 9.78, 10.07], [9.28, 1.53, 4.5], [2.79, 2.44, 7.64], [0.97, 2.23, 9.54], [4.79, 10.9, 5.15], [10.29, 2.67, 6.92], [3.1, 6.19, 0.22], [9.24, 0.52, 9.28], [0.5, 8.67, 0.69], [5.93, 4.7, 7.65], [4.4, 1.85, 2.68], [7.66, 7.54, 10.93], [9.76, 8.91, 9.11], [8.63, 10.01, 4.22], [1.64, 8.44, 2.82], [9.27, 7.65, 1.86], [9.77, 3.23, 10.63], [9.07, 10.0, 0.39]], "Si": [[9.09, 1.44, 2.88], [1.77, 6.32, 6.26], [6.44, 8.19, 10.0], [6.33, 4.35, 6.14], [7.71, 7.81, 1.49], [4.04, 9.67, 4.34], [1.89, 8.91, 7.98], [1.37, 9.45, 10.66], [8.98, 3.53, 6.69], [2.51, 2.57, 9.21], [2.1, 4.89, 11.02], [1.45, 8.33, 4.39], [3.73, 0.55, 1.9], [8.54, 5.82, 5.03], [7.39, 5.07, 2.37], [8.57, 3.22, 0.59], [8.67, 0.19, 5.25], [9.76, 10.27, 10.01], [4.4, 6.21, 10.25], [5.95, 10.76, 6.37]], "Y": [[7.39, 5.3, 9.3], [10.52, 9.42, 2.53], [7.08, 8.46, 4.28], [4.36, 10.82, 9.53], [10.76, 4.32, 8.88], [10.13, 8.76, 6.71], [10.2, 7.23, 10.72], [3.62, 4.46, 7.37], [7.16, 0.05, 0.71], [5.97, 2.16, 4.07], [10.94, 0.91, 7.99], [4.83, 3.03, 0.73]]}}, "density": {"method": "The volume that VASP's r²SCAN+rVV10 gave after the learned potential's quench.", "known_error": "It was 4% from the measured density (root mean square) in 45 oxide glasses and dense films.", "g_per_cm3": 3.35}, "thermal_conductivity": {"method": "Calculated by the harmonic theory of Allen and Feldman, in r²SCAN+rVV10 without spin, by our plane-wave PAW DFT code. That relaxed the cell's atoms again at its volume, to 0.003 eV/Å, and found its force constants by perturbation theory, at 500 eV and Γ. They were interpolated to 4×4×4 wavevectors, with the long-ranged forces of the Born charges. A mode's diffusivity sums its couplings to the others by the heat flux, and we gave that sum's delta function a Gaussian's standard deviation of 1.3 meV, which is four spacings of the lower half of the modes. The modes have Bose–Einstein statistics, and the structure is frozen at every temperature. Anharmonicity, the long free paths of sound waves, any electrons' heat and a film's interfaces are left out.", "known_error": "It usually reads low, and it failed its check on films. For about 55 bulk oxide glasses at room temperature, it gave a median 0.8 of the measured value, and 0.65 to 1.1 for eight in ten. About a quarter of those were measured as diffusivities, which we multiplied by our own heat capacities. For 19 oxide and nitride films the median was 0.8 too, but that range was 0.5 to 1.6, and it predicted the changes between one laboratory's films no better than assuming none. In–Zn and In–Ga–Zn oxides read 0.45 to 0.75, and no oxide of Hf or Zr could be checked. Other temperatures are nearly unchecked, and the cold values can be much lower still, as Si₃N₄'s was at 100 K.", "cautions": ["Some of these results are doubtful; see the notes after them."], "at_300_k_w_per_m_k": 0.627, "along_x_y_and_z_at_300_k_w_per_m_k": [0.62, 0.623, 0.637], "by_temperature_w_per_m_k": {"100 K": 0.354, "150 K": 0.464, "200 K": 0.537, "250 K": 0.588, "300 K": 0.627, "400 K": 0.679, "500 K": 0.711, "600 K": 0.732}, "notes_on_the_results": {"cautions": ["In this cell, some interpolated modes away from Γ are imaginary, and are left out."]}}, "dielectric_response": {"method": "Perturbation theory in r²SCAN+rVV10 by our DFT code, on a shifted 2×2×2 mesh, with the ions' part from the harmonic modes at Γ. One soft mode can dominate that part in a cell.", "known_error": "These weren't themselves checked against measurements. In 356 oxide cells both constants were a median 2% above those of a method in VASP, whose static constant erred by about 25% against measured oxides. That one was 1.6 to 1.8 times too high for five of nine films with much La or Zr, and only 0.4 to 0.6 of the four highest measured constants, those of Nb₂O₅, SrTa₂O₆, LaLuO₃ and a bismuth borate.", "electronic_dielectric_constant": 2.78, "static_dielectric_constant": 9.49, "mean_born_charges_e": {"Ca": 2.45, "O": -1.84, "Si": 3.05, "Y": 3.64}}, "run_times": ["r²SCAN+rVV10 relaxation, perturbation theory with a field and Allen–Feldman sums in our DFT code (96 atoms): 463 s on 16 vCPUs (AMD EPYC)."]}